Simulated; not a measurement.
{"formula": "RbPbCuS2", "space_group": "P2/c", "property": "electric field gradients and quadrupole couplings", "method": {"name": "r²SCAN+rVV10", "program": "dft", "known_error": "In our tests on 74 crystals, 83 quadrupole couplings of various elements lay typically 10% from the measured ones, and within 25% four times in five, though small ones can be far off."}, "notes": ["The gradients are for atoms at rest. Vzz is the tensor's principal value of largest size. A coupling is the size of eQVzz/h, for the isotope's tabulated quadrupole moment Q (Stone, IAEA, INDC(NDS)-0833, 2021).", "Spin–orbit coupling is left out, which can move the gradients at and beside Pb. In our tests it moved some heavy elements' by next to nothing, and Bi's in Bi₂Se₃ by over half.", "We haven't compared a gradient at Pb with measurement, so the known error doesn't cover it.", "The remaining notes are on the crystal's structure and ground state.", "r²SCAN+rVV10 puts Cu's and Ag's filled d levels too high, so such a compound's gap is typically 0.6 to 1.1 eV too narrow, and can close.", "With spin–orbit coupling a gap in r²SCAN+rVV10 is usually too narrow, so it needn't be nearer the real one than the gap without."], "structure": {"cell": {"a": 7.705, "b": 4.918, "c": 8.028, "beta": 110.28}, "sites": [["Rb", "2e", 0, 0.2588, 0.25], ["Pb", "2f", 0.5, 0.9102, 0.25], ["Cu", "2b", 0.5, 0.5, 0], ["S", "4g", 0.2713, 0.2507, 0.9975]], "relaxed_in": "r²SCAN+rVV10", "starting_structure": "a calculated one from the Alexandria database"}, "values": {"sites": {"Rb": {"Vzz_1e21_V_per_m2": 1.24, "asymmetry": 0.42, "isotope": "87Rb", "quadrupole_coupling_size_MHz": 4.02, "highest_NQR_line_MHz": 2.07}, "Pb": {"Vzz_1e21_V_per_m2": 31.1, "asymmetry": 0.02}, "Cu": {"Vzz_1e21_V_per_m2": -11.2, "asymmetry": 0.12, "Vzz_axis": "towards a neighbouring S", "isotope": "63Cu", "quadrupole_coupling_size_MHz": 59.5, "highest_NQR_line_MHz": 29.8}, "S": {"Vzz_1e21_V_per_m2": -4.12, "asymmetry": 0.21, "isotope": "33S", "quadrupole_coupling_size_MHz": 6.91, "highest_NQR_line_MHz": 3.48}}}, "ground_state": {"method": "r²SCAN+rVV10", "program": "dft", "energy_above_hull_meV_per_atom": 54, "magnetic_order": "none"}, "notes_on_the_results": {"notes": ["Among the atoms of Cu, Vzz lies along 2 different directions.", "By Löwdin's projections, Cu's d orbitals hold 9.73 electrons, and dxy + dx²−y² − (dxz + dyz)/2 − dz² is +0.17, with z along the axis of Vzz. These counts move charge from anions to cations, so they compare only between sites with like neighbours, and to about 0.03 electron. A positive imbalance makes Vzz more positive, but uneven p orbitals, which aren't counted, often outweigh it."]}, "run_times": {"this_property": ["r²SCAN+rVV10 single point with electric field gradients (10 atoms, 144 k-points): 11 s on 16 vCPUs (Intel Xeon).", "r²SCAN+rVV10 single point (10 atoms, 144 k-points): 14 s on 16 vCPUs (Intel Xeon).", "Together these used 6.7 vCPU-minutes."]}}